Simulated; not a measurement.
{"formula": "Sr6SnO8", "space_group": "Fm-3m", "property": "point defect", "of": {"defect": "interstitial Sr"}, "method": {"name": "HSE06 supercell at one k-point, with the atoms held where r²SCAN left them after a search in PBEsol, and corrected for its size", "program": "VASP 6.6.1, with our DFT code for the band gap and the permittivities, and pydefect 0.10.1 for the correction"}, "notes": ["Charges from +2 to 0 were calculated, in a supercell of 60 atoms whose images lie 10.1 Å apart. There, at one mean-value k-point, away from Γ, VASP relaxed six defect structures with PBEsol, and then, with r²SCAN, the best at each charge that the defect held. A relaxation stops, often at its first step in the second functional, once it is predicted to gain under 4 meV more in the first or 8 meV in the second, and that gain is counted. One that runs out of steps may have up to 50 meV left. The size correction (after Kumagai and Oba) uses a static permittivity of 12.1.", "Only its likeliest places were calculated, so a lower one may have been missed. Only the nearest neighbours are listed, so longer bonds may be left out.", "The remaining notes are on the crystal's structure and ground state.", "The gap in r²SCAN is typically 20 to 30% too narrow, by our tests."], "caution": "Some of these results are doubtful; see the notes after them.", "values": {"host_band_gap_eV": 3.97, "stable_charges": [2, 1, 0], "further_charges_may_be_stable": true, "transition_levels": [{"charges": "+2/+1", "above_valence_band_eV": 3.82, "below_conduction_band_eV": 0.15, "kind": "shallow donor"}, {"charges": "+1/0", "above_valence_band_eV": 3.93, "below_conduction_band_eV": 0.04, "kind": "shallow donor"}]}, "structure": {"cell": {"a": 10.135}, "sites": [["Sr", "24d", 0, 0.25, 0.25], ["Sn", "4a", 0, 0, 0], ["O", "8c", 0.25, 0.25, 0.25], ["O", "24e", 0.2105, 0, 0]], "relaxed_in": "r²SCAN", "starting_structure": "a calculated one, made by putting other elements into a structure from the Materials Project or the Crystallography Open Database and relaxing it with the learned potential PET-OMat"}, "ground_state": {"method": "r²SCAN", "program": "our DFT code", "energy_above_hull_meV_per_atom": 31, "magnetic_order": "none"}, "notes_on_the_results": {"notes": ["VASP then ran HSE06 on two of the defect's structures and on the perfect cell, with the atoms held. Those are the states that were stable in r²SCAN or might become so, and the hybrid hasn't tested any other charge. The valence-band top is the perfect cell's highest level, moved by r²SCAN's step from its k-point to the true top, and the gap of 4.0 eV is HSE06's by our DFT code. These values leave out spin–orbit coupling, which hardly changes the ground state's gap.", "As the Fermi level rises through the gap, the defect's charge goes from +2 to +1, then 0. (+2/+1) is shallow: no deeper state of its electron was found, and a hydrogen-like model with a calculated band mass of 0.4 free-electron masses binds it by roughly 0.15 eV. (+1/0) is shallow: no deeper state of its electron was found, and a hydrogen-like model with a calculated band mass of 0.4 free-electron masses binds it by roughly 0.037 eV. No negative state was found to be stable in the gap.", "Counting from the valence-band top, the study from r²SCAN's energies, in the same gap, has (+2/+1) shallow, about 0.15 eV from the conduction-band bottom by a hydrogen-like model; (+1/0) shallow, about 0.037 eV from the conduction-band bottom by a hydrogen-like model.", "At a charge of +2, it has 6 O at 2.57 to 2.71 Å.", "In HSE06 some of the charge is in a band at a charge of +1, so that state is left out.", "No run was made at a negative charge, since the search stops where PBEsol shows no level of the defect's own for more electrons, so such a state isn't ruled out.", "These further numbers aren't settled. A state at a charge of +1 isn't counted, since some of the charge is in a band. If it is counted, then by HSE06's own states, at +2 and +1, (+2/+1) lies 0.09 eV below the conduction-band bottom. The energy of so spread an electron depends on the cell. At its one k-point, the perfect crystal's lowest empty level lies 0.51 eV above the conduction-band bottom, and the electron gains up to 0.13 eV by exchange with itself.", "A shallow level's depth isn't the hybrid's own, since the model takes its mass and permittivity from the study in r²SCAN. HSE06 often makes so wide a gap too narrow, by a few tenths of an eV or, in the widest, by over 2 eV, so levels may lie further from one edge or both than is given, and one just inside the true gap may be missed."], "on_the_method": {"known_error": "This sort of defect wasn't checked systematically, but donors' levels deeper than 0.1 eV were 0.3 eV from measured ones on average, and anion vacancies' 0.5 eV."}}, "run_times": {"this_property": ["Our DFT code, r²SCAN single point (15 atoms, 4×4×4 k-mesh): 11 s on 4 vCPUs (Intel Xeon 6975P-C).", "Our DFT code, HSE06 single point (15 atoms, 4×4×4 k-mesh): 19 s on 16 vCPUs (Intel Xeon 6975P-C).", "Our DFT code, r²SCAN single point with band energies (15 atoms, 4×4×4 k-mesh, bands at 4 k-points): 7 s on 4 vCPUs (Intel Xeon Platinum 8488C).", "Our DFT code, r²SCAN DFPT Γ-point phonons, permittivity and Born charges with their ground state (15 atoms, 4×4×4 k-mesh, further k-points of its own for the field's response): 35 s on 16 vCPUs (AMD EPYC).", "pydefect, finite-size charge corrections, 7 runs: 2 to 3 s each on 4 vCPUs (AMD EPYC), summing to 19 s.", "Its runs, timed or not, include those on the perfect crystal, and the semilocal search for the defect's structures."]}}